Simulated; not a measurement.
{"formula": "ScAu2Sn", "space_group": "Cmcm", "property": "plasma frequency and Fermi velocity", "method": {"name": "r²SCAN", "program": "The DFT code and BoltzTraP2 26.3.1", "known_error": "In our tests on 28 metals, its plasma frequencies missed the measured ones by 13% in the median and were mostly too high, most of all in the magnets Fe and FeSn, at 1.7 and 2.6 times the measured."}, "notes": ["BoltzTraP2 interpolated the bands from 560 irreducible k-points. The sums over the Fermi surface are at 300 K, without spin–orbit coupling. The plasma frequency is Drude's, unscreened. All electrons are taken to have one mean free path λ, which isn't calculated. Correlations that make electrons heavier are left out."], "structure": {"cell": {"a": 3.615, "b": 12.615, "c": 7.16}, "sites": [["Sc", "4c", 0, 0.0328, 0.25], ["Au", "8f", 0, 0.3912, 0.0414], ["Sn", "4c", 0, 0.76, 0.25]], "relaxed_in": "r²SCAN", "starting_structure": "a calculated one from the Alexandria database"}, "values": {"plasma_frequency_eV": 4.25, "rms_fermi_velocity_1e5_m_per_s": 7.32, "resistivity_times_mean_free_path_1e-16_ohm_m2": 20.7, "lowest_plasma_frequency_eV": 3.18, "highest_plasma_frequency_eV": 5.64, "resistivity_times_mean_free_path_along_best_axis_1e-16_ohm_m2": 12.2, "resistivity_times_mean_free_path_along_worst_axis_1e-16_ohm_m2": 32.5}, "ground_state": {"method": "r²SCAN", "program": "dft", "energy_above_hull_meV_per_atom": 84, "magnetic_order": "none"}, "notes_on_the_results": {"notes": ["The plasma frequency is 5.64 eV along a, 3.50 along b and 3.18 along c, with a root mean square of 4.25. On their own k-mesh, these sums have 0.26 states per eV and atom at the Fermi level.", "The resistivity times λ is 12.2 × 10⁻¹⁶ Ω m² along a, 30.8 along b and 32.5 along c, with a harmonic mean of 20.7."]}, "run_times": {"this_property": ["r²SCAN single point with band energies (8 atoms, 288 k-points, bands at 102 k-points): 14 s on 4 vCPUs (AMD EPYC).", "r²SCAN single point with band energies, 4 runs (8 atoms, 288 k-points): from 9 s (bands at 228 k-points) to 14 s (bands at 560 k-points) on 16 vCPUs, summing to 44 s.", "BoltzTraP2, band interpolation and Boltzmann transport, 3 runs (8 atoms, 6 bands): from 7 s (102 irreducible k-points) to 10 s (560 irreducible k-points) on 4 vCPUs (Intel Xeon), summing to 25 s.", "Together these used 14 vCPU-minutes."]}}